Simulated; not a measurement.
{"formula": "La5AlSi2", "space_group": "I4/mcm", "property": "plasma frequency and Fermi velocity", "method": {"name": "r²SCAN", "program": "The DFT code and BoltzTraP2 26.3.1", "known_error": "In our tests on 28 metals, its plasma frequencies missed the measured ones by 13% in the median and were mostly too high, most of all in the magnets Fe and FeSn, at 1.7 and 2.6 times the measured."}, "notes": ["BoltzTraP2 interpolated the bands from 851 irreducible k-points. The sums over the Fermi surface are at 300 K, without spin–orbit coupling. The plasma frequency is Drude's, unscreened. All electrons are taken to have one mean free path λ, which isn't calculated. Correlations that make electrons heavier are left out.", "These are the figures of the magnetic order that is given, and can change much with that order."], "caution": "The crystal's structure or ground state is in some doubt; see the notes after the results.", "structure": {"cell": {"a": 8.096, "c": 14.396}, "sites": [["La", "4c", 0, 0, 0], ["La", "16l", 0.1799, 0.6799, 0.1435], ["Al", "4a", 0, 0, 0.25], ["Si", "8h", 0.3893, 0.8893, 0]], "relaxed_in": "r²SCAN", "starting_structure": "a calculated one from the Alexandria database"}, "values": {"plasma_frequency_eV": 1.78, "rms_fermi_velocity_1e5_m_per_s": 2.28, "resistivity_times_mean_free_path_1e-16_ohm_m2": 39.0, "lowest_plasma_frequency_eV": 1.76, "highest_plasma_frequency_eV": 1.79, "resistivity_times_mean_free_path_along_best_axis_1e-16_ohm_m2": 38.3, "resistivity_times_mean_free_path_along_worst_axis_1e-16_ohm_m2": 40.7, "spin_polarisation_of_current_percent": 23}, "ground_state": {"method": "r²SCAN", "program": "dft", "energy_above_hull_meV_per_atom": 8, "magnetic_order": "ferromagnetic"}, "notes_on_the_results": {"notes": ["The plasma frequency is 1.79 eV in the ab plane and 1.76 along c, with a root mean square of 1.78.", "The resistivity times λ is 38.3 × 10⁻¹⁶ Ω m² in the ab plane and 40.7 along c, with a harmonic mean of 39.0.", "The mean plasma frequency is 1.40 eV for the majority spin and 1.10 eV for the minority spin, which add in squares. In these sums the two spins have 0.44 and 0.24 states per eV and atom, with root-mean-square velocities of 2.22 and 2.39 × 10⁵ m/s. With one relaxation time, the current's spin polarisation is 23%, in favour of the majority spin.", "The remaining notes are on the crystal's structure and ground state.", "DFT often gives a metal weak moments that the real one lacks, so this one's may not be real."]}, "run_times": {"this_property": ["r²SCAN single point with band energies, 10 runs (16 atoms, 200 k-points, spin-polarised): from 51 s (bands at 50 k-points) to 3.0 min (bands at 301 k-points) on 16 vCPUs (AMD EPYC), summing to 19 min.", "BoltzTraP2, band interpolation and Boltzmann transport, 5 runs (16 atoms): from 4 s (23 bands, 148 irreducible k-points) to 15 s (23 bands, 851 irreducible k-points) on 4 vCPUs (AMD EPYC), summing to 35 s.", "Together these used 5.2 vCPU-hours."]}}